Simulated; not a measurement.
{"formula": "CaAgAlF6", "space_group": "P-31c", "property": "band gap", "method": {"name": "HSE06, without phonons or spin–orbit coupling, but for the values that name the coupling", "program": "dft"}, "structure": {"cell": {"a": 5.544, "c": 9.011}, "sites": [["Ag", "2c", "1/3", "2/3", 0.25], ["Ca", "2b", 0, 0, 0], ["Al", "2d", "2/3", "1/3", 0.25], ["F", "12i", 0.0812, 0.3861, 0.6327]], "relaxed_in": "r²SCAN", "starting_structure": "a calculated one from the Open Quantum Materials Database"}, "values": {"band_gap_eV": 5.19, "gap_type": "direct", "valence_top_at": "Γ", "conduction_bottom_at": "Γ", "least_direct_gap_eV": 5.19, "band_gap_with_spin_orbit_eV": 5.1}, "ground_state": {"method": "r²SCAN", "program": "dft", "energy_above_hull_meV_per_atom": 48, "band_gap_eV": 3.63, "magnetic_order": "none"}, "notes_on_the_results": {"notes": ["The gap with spin–orbit coupling is HSE06's, less the 0.09 eV that the coupling takes from the gap in r²SCAN on this structure."], "on_the_method": {"known_error": "In our tests on ten ionic halides to which it gave 4 to 6 eV, HSE06 was 1.1 to 2.6 eV narrower than the measured band gap."}}, "run_times": {"this_property": ["HSE06 single point (18 atoms, 32 k-points): 12 s on 16 vCPUs (AMD EPYC).", "r²SCAN+SOC single point with band energies (18 atoms, 48 k-points, with a search for the band edges over many further k-points): 11 s on 16 vCPUs (AMD EPYC).", "Together these used 6.1 vCPU-minutes.", "Of these, the runs added for a study of the band edges with spin–orbit coupling (methods run: r²SCAN+SOC) used 2.9 vCPU-minutes.", "A calculation may also rest on runs that weren't added for it."]}}